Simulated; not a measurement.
{"formula": "CaB3O3(OH)5·4H2O", "space_group": "P2_1/c", "property": "the elastic constants, and the bulk, shear and Young's moduli", "method": {"name": "small strains, starting from the crystal as relaxed in vdW-DF-cx", "program": "VASP 6.6.1", "run_in": "vdW-DF-cx", "as_run": ["VASP strained the relaxed crystal, in vdW-DF-cx."], "in_general": "The cell is strained slightly along each independent direction, its atoms are relaxed, and the elastic constants are read from the stresses, in the ground state's own method and magnetic order. The moduli are Hill's means for a dense polycrystal at 0 K. They say how a perfect crystal gives at first, and nothing of when it yields or breaks. Our DFT code, VASP or ABINIT gives the forces and stresses, and our own scripts fit the constants to them. Outside our DFT code they also relax the atoms, and they correct VASP's stress for its cutoff.", "caveats": ["The moduli of chains, molecules or separate atoms can depend strongly on how dispersion forces are treated. In our tests on seven such crystals, rVV10 multiplied r²SCAN's bulk modulus by 1.0 to 2.1, most in a noble gas and least in those with hydrogen bonds."]}, "notes": ["VASP strained the relaxed crystal, in vdW-DF-cx.", "The moduli of chains, molecules or separate atoms can depend strongly on how dispersion forces are treated. In our tests on seven such crystals, rVV10 multiplied r²SCAN's bulk modulus by 1.0 to 2.1, most in a noble gas and least in those with hydrogen bonds."], "values": {"bulk_modulus_in_GPa": 33, "shear_modulus_in_GPa": 18, "Young's_modulus_in_GPa": 46}, "structure": {"cell": {"a": 8.208, "b": 11.526, "c": 10.909, "beta": 113.16}, "sites": [["Ca", "4e", 0.1541, 0.138, 0.0201], ["H", "4e", 0.0442, 0.7018, 0.792], ["H", "4e", 0.1835, 0.7187, 0.02], ["H", "4e", 0.1991, 0.0515, 0.4194], ["H", "4e", 0.169, 0.1061, 0.5875], ["H", "4e", 0.2927, 0.099, 0.2898], ["H", "4e", 0.3242, 0.6053, 0.6454], ["H", "4e", 0.3522, 0.5934, 0.8508], ["H", "4e", 0.3564, 0.1472, 0.5892], ["H", "4e", 0.2813, 0.1018, 0.8237], ["H", "4e", 0.3764, 0.728, 0.8384], ["H", "4e", 0.3483, 0.2331, 0.3047], ["H", "4e", 0.4378, 0.6366, 0.1852], ["H", "4e", 0.5182, 0.6092, 0.5735], ["B", "4e", 0.0193, 0.5284, 0.748], ["B", "4e", 0.183, 0.6163, 0.4364], ["B", "4e", 0.2304, 0.5827, 0.225], ["O", "4e", 0.0141, 0.6517, 0.7127], ["O", "4e", 0.0345, 0.5339, 0.3801], ["O", "4e", 0.1073, 0.0059, 0.6862], ["O", "4e", 0.1014, 0.7246, 0.4575], ["O", "4e", 0.1992, 0.4946, 0.8418], ["O", "4e", 0.2237, 0.1543, 0.5382], ["O", "4e", 0.2752, 0.6379, 0.345], ["O", "4e", 0.3116, 0.6093, 0.1391], ["O", "4e", 0.3153, 0.5657, 0.5624], ["O", "4e", 0.3471, 0.1621, 0.2515], ["O", "4e", 0.3608, 0.1454, 0.902], ["O", "4e", 0.4266, 0.6518, 0.8279]], "relaxed_in": "vdW-DF-cx", "starting_structure": "one from the Crystallography Open Database (Clark, Acta Crystallographica, 1959, doi:10.1107/S0365110X59000457), to which we added H by geometry"}, "notes_on_the_results": {"notes": ["Elastic constants in GPa (atoms relaxed under strains of about 1%, x along a and y in the plane of a and b): C₁₁ = 64.8, C₁₂ = 19.1, C₁₃ = 19.0, C₂₂ = 56.9, C₂₃ = 23.5, C₃₃ = 50.8, C₄₄ = 24.6, C₅₅ = 14.2, C₆₆ = 19.0, C₁₅ = 2.8, C₂₅ = −1.0, C₃₅ = −4.5, C₄₆ = −2.8.", "A polycrystal, by Hill's mean: bulk modulus 32.7 GPa, shear modulus 18.3 GPa, Young's modulus 46.2 GPa, Poisson's ratio 0.26."]}, "run_times": {"this_calculation": ["The learned potential PET-OMat, finite-difference Hessian to precondition DFT's relaxation, 9 runs (116 atoms): 50 to 98 s each on 4 vCPUs, summing to 11 min.", "VASP, vdW-DF-cx relaxation in a fixed cell for the elastic constants, 9 runs (116 atoms, 24 k-points): from 55 min (5 steps) to 1.7 h (9 steps) on 32 vCPUs, summing to 12 h.", "Together these used 371 vCPU-hours."]}}